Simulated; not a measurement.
{"formula": "FeMo6Se8", "space_group": "P1", "property": "effective masses", "method": {"name": "r²SCAN without spin–orbit coupling or phonons, as the bare bands' conductivity masses, averaged over each edge's carriers at 300 K", "program": "The DFT code and BoltzTraP2 26.3.1"}, "notes": ["A carrier's mass is the harmonic mean over directions.", "The distance to the next band is the least at one k-point, among the states within 0.1 eV of the edge.", "The moments are held in their order, which a real crystal may have lost at 300 K. Another order, even of nearly the same energy, can halve or double a heavy mass.", "The remaining notes are on the crystal's structure and ground state.", "r²SCAN's large moments can open a gap in a chalcogenide or pnictide of Fe, Co or Ni that is really a metal, as FeSe is, though a real gap may also be over twice as wide.", "r²SCAN can choose the wrong magnetic order, or give one to a crystal that really has none.", "r²SCAN puts the magnetic metals Cr, Fe and Co too low in energy beside many of their compounds, so this crystal's energy above the hull may be too high."], "caution": "Some of these results are doubtful; see the notes after them.", "values": {"electron_mass_mₑ": 3.0, "electron_masses_by_direction_mₑ": {"at 21° from the normal to the bc plane": 1.3, "at 20° from c": 6.5, "at 4° from the normal to the ac plane": 17}, "electron_density_of_states_mass_mₑ": 6.2, "effective_density_of_conduction_states_at_300_K_per_cm3": 3.9e+20, "distance_to_the_next_conduction_band_of_its_spin_eV": 0.16, "hole_mass_mₑ": 2.3, "hole_masses_by_direction_mₑ": {"at 17° from c": 1.2, "at 17° from the normal to the ac plane": 3.3, "at 5° from the normal to the bc plane": 5.5}, "hole_density_of_states_mass_mₑ": 3.3, "effective_density_of_valence_states_at_300_K_per_cm3": 1.5e+20, "distance_to_the_next_valence_band_of_its_spin_eV": 0.07}, "structure": {"cell": {"a": 6.803, "b": 6.827, "c": 6.912, "alpha": 92.22, "beta": 92.24, "gamma": 94.69}, "sites": [["Fe", "1a", 0, 0, 0], ["Mo", "1a", 0.1038, 0.0653, 0.3643], ["Mo", "1a", 0.2774, 0.7557, 0.4937], ["Mo", "1a", 0.3197, 0.0974, 0.7033], ["Mo", "1a", 0.4033, 0.9306, 0.1725], ["Mo", "1a", 0.4493, 0.2787, 0.3971], ["Mo", "1a", 0.6176, 0.9688, 0.5196], ["Se", "1a", 0.0775, 0.7125, 0.1673], ["Se", "1a", 0.142, 0.385, 0.5722], ["Se", "1a", 0.2626, 0.2576, 0.0616], ["Se", "1a", 0.4834, 0.7863, 0.8128], ["Se", "1a", 0.5843, 0.6473, 0.3105], ["Se", "1a", 0.6495, 0.2993, 0.7138], ["Se", "1a", 0.7441, 0.1383, 0.2049], ["Se", "1a", 0.9772, 0.8782, 0.6648]], "relaxed_in": "r²SCAN", "starting_structure": "a calculated one from the Alexandria database"}, "ground_state": {"method": "r²SCAN", "program": "dft", "energy_above_hull_meV_per_atom": 23, "magnetic_order": "antiferromagnetic"}, "notes_on_the_results": {"notes": ["The gap of these bands, 0.10 eV, is well under HSE06's, 0.40, but HSE06 can overstate the gaps of such compounds, so either may be the nearer.", "The real crystal may be a metal, without these band edges.", "The magnetic cell is twice as large as the crystal's primitive cell. That folds the bands, so the next band can be the same one, brought from another wavevector.", "The remaining notes are on the crystal's structure and ground state.", "Learned potentials relaxed some other structures of this formula and put them higher, and DFT didn't calculate them, so one may still be lower."], "on_the_method": {"known_error": "We have no test on magnets or on bands as narrow as its electrons', whose masses depend strongly on the functional, and whose real carriers often hop as small polarons."}}, "run_times": {"this_property": ["r²SCAN single point with band energies, 6 runs (30 atoms, 144 k-points, spin-polarised): from 2.9 min (bands at 2 k-points) to 16 min (bands at 320 k-points) on 16 vCPUs, summing to 55 min.", "BoltzTraP2, band interpolation and Boltzmann transport (30 atoms, 18 bands, 564 irreducible k-points): 8 s on 4 vCPUs (AMD EPYC).", "Together these used 15 vCPU-hours."]}}